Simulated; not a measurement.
{"formula": "NaZnSiO3(OH)", "space_group": "P2_12_12_1", "property": "Bader charges", "method": {"name": "r²SCAN, with Bader's analysis of the density", "program": "our DFT code", "known_error": "In our tests on over 100 crystals, our DFT code's and VASP's mean charges of an element differed by 0.01 e in the median, and by about 0.3 e at most, in perchlorates, where our DFT code's match a calculation with all the electrons."}, "notes": ["Sites are numbered by element in the order of the structure's list, and are given only where an element's atoms differ by 0.05 e or more.", "A Bader charge is not an oxidation state: in a salt it's usually smaller, and in an alloy it also counts how the atoms share the space.", "Our own script averages the atoms' charges, and gives any maximum of the density on a bond between two like atoms of a non-metal or metalloid to those atoms.", "The remaining notes are on the crystal's structure and ground state.", "The gap in r²SCAN is typically 20 to 30% too narrow, by our tests."], "values": {"mean_charges_e": {"Na": 0.9, "Zn": 1.36, "H": 0.64, "Si": 3.31, "O": -1.55}, "charges_of_unlike_sites_e": {"O1": -1.55, "O2": -1.54, "O3": -1.53, "O4": -1.58}, "mean_basin_volumes_Å3": {"Na": 9.3, "Zn": 11.0, "H": 1.3, "Si": 2.8, "O": 16.9}}, "structure": {"cell": {"a": 5.143, "b": 7.648, "c": 9.359}, "sites": [["Na", "4a", 0.0263, 0.2085, 0.3342], ["Zn", "4a", 0.0224, 0.1102, 0.9897], ["H", "4a", 0.0252, 0.2815, 0.6232], ["Si", "4a", 0.0111, 0.4853, 0.8386], ["O", "4a", 0.0815, 0.9625, 0.8263], ["O", "4a", 0.107, 0.1683, 0.5912], ["O", "4a", 0.1321, 0.832, 0.5691], ["O", "4a", 0.1752, 0.5187, 0.3501]], "relaxed_in": "r²SCAN", "starting_structure": "a calculated one from the Materials Project"}, "ground_state": {"method": "r²SCAN", "program": "our DFT code", "energy_above_hull_meV_per_atom": 0, "magnetic_order": "none"}, "run_times": {"this_property": ["Our DFT code, r²SCAN single point with Bader charges (32 atoms, 108 k-points): 24 s on 16 vCPUs (AMD EPYC)."]}}